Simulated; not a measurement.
{"formula": "NbMnRuSn", "space_group": "F-43m", "property": "a calculation that gave no result", "of": {"calculation": "a search for hops corrected by DFT", "settings": {"ion": "Mn", "by": "interstitial", "directions": 1}}, "method": {"name": "a search for hops corrected by DFT, for the crystal as relaxed in r²SCAN", "program": "UPET 0.3.1, and the DFT code"}, "notes": ["The remaining notes are on the crystal's structure and ground state.", "r²SCAN can give a metal moments that are too large, or that the real one lacks, and can choose the wrong order."], "caution": "The crystal's structure or ground state is in some doubt; see the notes after the results.", "structure": {"cell": {"a": 6.374}, "sites": [["Nb", "4a", 0, 0, 0], ["Mn", "4c", 0.25, 0.25, 0.25], ["Ru", "4d", 0.75, 0.75, 0.75], ["Sn", "4b", 0.5, 0.5, 0.5]], "relaxed_in": "r²SCAN", "starting_structure": "a calculated one from the Open Quantum Materials Database"}, "ground_state": {"method": "r²SCAN", "program": "dft", "energy_above_hull_meV_per_atom": 83, "magnetic_order": "antiferromagnetic"}, "notes_on_the_results": {"notes": ["No barrier is given for interstitial Mn, since DFT didn't settle the saddle in 10 steps from the learned potential's structure. The search ran in the learned potential PET-OMat, in a supercell of 64 atoms that repeats every 11.0 Å, with the crystal's lattice held. The interstitial is neutral, since the crystal is a metal. As the potential relaxes it in this supercell, without DFT, the interstitial can rest in several forms. Form A is at (0.14, 0.27, 0.36), with 1 Mn at 1.92 Å, 1 Nb at 2.24 Å and 1 Sn at 2.39 Å. Form B, which is 0.23 eV higher, is at (0.03, 0.18, 0.32), with 1 Mn at 1.96 Å, 1 Ru at 2.19 Å and 1 Sn at 2.31 Å. In r²SCAN, form B is the lowest, and form A is 0.21 eV higher. Energies are counted from the interstitial's lowest form, and the potential's values, in the same supercell, are in brackets. Those values, all of the potential's other figures below and the lengths of the hops come from structures that the potential relaxed and DFT didn't. The potential's figures are counted from its own lowest form, which it puts 0.23 eV below the one that is lowest in r²SCAN. The interstitial's hop calculated in r²SCAN is one from form B to form B, of 2.37 Å, with its saddle at 2.81 eV (0.58). DFT's steps broke off before they had settled the saddle at 2.81 eV, so that energy is only the last step's, and is no result. The potential's own energies, on structures that it relaxed and DFT didn't, give 0.58 eV in this supercell. Taken as they stand, DFT's give a path in all three directions at 2.81 eV. That figure comes from a run that broke down, so it is no result. The path also needs 1 other kind of hop, with a lower saddle, which only the potential calculated. The potential's own figures are also in doubt, since the interstitial's forms shift against each other by 0.23 eV between supercells of 64 and 256 atoms. Within one search, any second potential only recalculates the energies, with no atom moved, and its figures aren't given here.", "The remaining notes are on the crystal's structure and ground state.", "In its magnetic order, a distortion strains the crystal by up to 0.4%, which is averaged out in the structure that is given."]}, "run_times": {"this_calculation": ["The learned potential PET-OMat, relaxations and nudged elastic bands for an interstitial's hops, then single points of the smaller cell in MACE-MPA-0 (65 atoms, at least 8 paths, minima and saddles relaxed again with 257 atoms): 16 min on 16 vCPUs (AMD EPYC).", "The learned potential PET-OMat, finite-difference Hessian to precondition DFT's steps, 3 runs (65 atoms): 27 to 47 s each on 4 vCPUs, summing to 1.7 min.", "r²SCAN single point, 20 runs (65 atoms, 4×4×4 k-mesh, spin-polarised): 4.3 to 16 min each on 16 vCPUs, summing to 2.9 h.", "Together these used 51 vCPU-hours."]}}